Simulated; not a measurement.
{"formula": "BaMgPd2In4", "space_group": "Amm2", "property": "Bader charges", "method": {"name": "r²SCAN, with Bader's analysis of the density", "program": "our DFT code", "known_error": "In our tests on over 100 crystals, our DFT code's and VASP's mean charges of an element differed by 0.01 e in the median, and by about 0.3 e at most, in perchlorates, where our DFT code's match a calculation with all the electrons."}, "notes": ["Sites are numbered by element in the order of the structure's list, and are given only where an element's atoms differ by 0.05 e or more.", "A Bader charge is not an oxidation state: in a salt it's usually smaller, and in an alloy it also counts how the atoms share the space.", "Our own script averages the atoms' charges, and gives any maximum of the density on a bond between two like atoms of a non-metal or metalloid to those atoms.", "Electrons between the atoms, as in an electride, count as an atom's unless the density has a maximum there."], "values": {"mean_charges_e": {"Ba": 1.14, "Mg": 1.44, "Pd": -1.16, "In": -0.07}, "charges_of_unlike_sites_e": {"Pd1": -0.91, "Pd2": -1.41, "In1": -0.13, "In2": 0.0}, "mean_basin_volumes_Å3": {"Ba": 25.1, "Mg": 9.4, "Pd": 25.5, "In": 25.9}}, "structure": {"cell": {"a": 8.011, "b": 4.574, "c": 10.305}, "sites": [["Ba", "2a", 0, 0, 0], ["Mg", "2b", 0.5, 0, 0.1234], ["Pd", "2a", 0, 0, 0.2812], ["Pd", "2b", 0.5, 0, 0.856], ["In", "4c", 0.218, 0, 0.7055], ["In", "4c", 0.3133, 0, 0.4097]], "relaxed_in": "r²SCAN", "starting_structure": "a calculated one from the Open Quantum Materials Database"}, "ground_state": {"method": "r²SCAN", "program": "our DFT code", "energy_above_hull_meV_per_atom": 110, "magnetic_order": "none"}, "run_times": {"this_property": ["Our DFT code, r²SCAN single point with Bader charges (8 atoms, 480 k-points): 50 s on 4 vCPUs (Intel Xeon)."]}}